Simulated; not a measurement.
{"formula": "Ag2Au4In", "space_group": "I4/mmm", "property": "optical response and colour of a metal", "method": {"name": "r²SCAN", "program": "dft", "known_error": "In our tests on 21 metals, its reflectance near 633 nm missed the measured one by 4 percentage points in the median, but by 19 to 28 in copper, TiN and AuAl₂, and in an earlier test by 38 in VN."}, "notes": ["The spectrum is that of independent particles, without local fields or spin–orbit coupling. The free electrons' damping isn't calculated, but taken as 0.1 eV. The transitions between bands are smeared by 0.1 eV, and their lifetimes, which would smooth peaks and dips, are left out.", "A reflectance is a flat surface's at normal incidence, and the colour is that of its mirror reflection in daylight. They and ε are means over polarisations. The film is free-standing and has that mean ε, and the sunlight is AM1.5G. The sphere is far smaller than the wavelength, and a value for a range is a mean over photon energy.", "r²SCAN puts the filled d bands of Ag and Au too high, so any transitions from them begin too low, in a true metal by some tenths of an eV.", "The lowest plasmon is taken as the first energy at which ε₁ rises through zero with an ε₂ under 2, or under 5 if that zero is sharp."], "structure": {"cell": {"a": 6.9, "c": 5.635}, "sites": [["Ag", "4d", 0, 0.5, 0.25], ["Au", "8h", 0.2929, 0.2929, 0], ["In", "2a", 0, 0, 0]], "relaxed_in": "r²SCAN", "starting_structure": "a calculated one from the Alexandria database"}, "values": {"unscreened_plasma_energy_of_free_electrons_eV": 7.55, "least_unscreened_plasma_energy_over_polarisations_eV": 7.34, "polarisation_of_plasmon_and_onset": "none, as they are those of the mean ε", "lowest_plasmon_eV": null, "interband_onset_eV": null, "reflectance_percent": {"450 nm": 61, "550 nm": 82, "633 nm": 85, "650 nm": 85}, "permittivity_at_633_nm": {"ε1": -19, "ε2": 8.2}, "interband_ε2": {"0.5 eV": 114, "0.75 eV": 44, "1 eV": 31, "1.25 eV": 17, "1.5 eV": 11, "2 eV": 6.9, "3 eV": 5.9, "5 eV": 4.5}, "plasmonic_quality_−ε1/ε2_at_633_nm": 2.4, "colour_CIELAB": {"L*": 92, "a*": -4, "b*": 15, "C*": 15}, "sunlight_absorbed_by_an_opaque_piece_percent": 18, "daylight_through_a_10_nm_film_percent": 41, "width_of_hyperbolic_range_eV": 0.0, "absorption_of_a_small_sphere_in_water_um2_per_um3": {"400 to 700 nm": 27, "700 to 1350 nm": 1.7}, "mean_interband_ε2_from_800_to_2500_nm": 35}, "ground_state": {"method": "r²SCAN", "program": "dft", "energy_above_hull_meV_per_atom": 83, "magnetic_order": "none"}, "notes_on_the_results": {"notes": ["The free electrons' plasma energy is 7.55 eV (7.7 across c and 7.3 along c). The mean ε₁ first rises through zero at 7.46 eV, but with an ε₂ of 2.4 that is too damped to count as a plasmon. With such a loss a zero counts only if its width is under a fifth of its energy, and this one's width is 5.08 eV. The mean ε has no plasmon up to 22 eV.", "Up to 8 eV, the mean ε₂ of the transitions between bands has a local peak of 5.9 at 3.1 eV. It is already over 1 at 0.3 eV, the lowest energy that is looked at, so no onset is given.", "The absorption of a small sphere of it in water has no strong, clear peak between 0.5 and 5 eV, but rises to 96 μm² per μm³ by 5 eV. The sphere's plasmon needs ε₁ near −3.5 and a small ε₂.", "The remaining notes are on the crystal's structure and ground state.", "The crystal's relaxation began in space group C2/m with 7 atoms in the primitive cell, and ended within 0.03 Å of the higher symmetry of space group I4/mmm."]}, "run_times": {"this_property": ["r²SCAN single point with independent-particle optics (7 atoms, 8×8×8 k-mesh, 40 empty bands, k·p interpolation between the k-points): 25 min on 16 vCPUs (AMD EPYC)."]}}